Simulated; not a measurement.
{"step": "Si2H6* → SiH3SiH2* + H*", "covered_by": "Cl*, 6 in the cell, or 4.8 a nm²", "face": "tetragonal MoSi₂(112)", "about": "Part of a network of reactions for the thermal atomic layer deposition of MoSi2 on itself. The slab was cut from the crystal at rev-vdW-DF2's lattice (a = 3.215, c = 7.867 Å), and is 8.3 Å thick, with its lowest 57% of atoms held and Si outermost. In rev-vdW-DF2 it had the lowest surface energy of 19 endings of 9 low-index faces that aren't polar, each in its smallest cell, at chemical potentials midway between those of the film's equilibria with its two neighbouring solids. In rev-vdW-DF2's tests of this slab with Cl, CO and an adatom, a finer k-mesh than the energies' moved an energy of adsorption by up to 0.02 eV (1.8%), a wider cell (where the site was the same) by 0.03 eV (2.3%), and more held layers by 0.09 eV (7.4%), where the percentages are of those energies' mean size. Its outer atoms shift off their symmetric places, in patterns that lie within 0.02 eV a cell of one another. The film is taken to be this form of the crystal, though it may grow in another, or be amorphous.", "method": "Plane-wave PAW DFT in our DFT code. rev-vdW-DF2 made the structures and vibrations, from starts that learned potentials proposed, and r²SCAN+rVV10, optB88-vdW and RPBE are single points on those structures. optB88-vdW is close kin to rev-vdW-DF2, so their agreement shows little. RPBE has no dispersion, so it binds large fragments too weakly, to the slab and to each other. A star marks what is adsorbed. Energies are electronic, with no zero-point energy unless they say so. PET-MAD ran with D3 dispersion. The slab is Mo24Si60, with its lowest 48 atoms held, in a cell of 1.24 nm² by 27.5 Å, with a dipole correction. Its k-mesh is 2×2 shifted for structures and 3×3 for energies, which are extrapolated from a Gaussian smearing of 0.2 eV. Each energy had a search for lower electronic states. rev-vdW-DF2's also tested for a magnet, and the other methods have spin only where it found one. In a bond or a structure the slab's atoms are marked (s) and the layer's (l), and z is from the slab's highest atom under the layer alone. Atoms count as bonded within 1.22 times the sum of their covalent radii plus 0.1 Å, and hollows of different stacking aren't told apart. Wavenumbers are with the slab held still, so by the reduced mass the stretch of a bond to one of its atoms is too low, by up to about half where that atom is much the lighter. The layer is held still too, so the stretch of a heavy atom's bond to one of its light atoms can be several times too low. The layer's copies are spectators, and whatever the equation names is added to them. Every structure has that same count, which stay whole on the slab but are arranged anew, and its energy is taken against the layer alone, as its own search arranged it, which needn't be the lowest way. What is added can squeeze the spectators into the rest of a small cell, which can cost more than on a wide face at this coverage. Only a metal atom that is added, bare or in a complex, may bond to spectators, and not if one of its ligands is their like. Any other bond to one counts as another species, and so as another step. Whether such a layer would form, or last at a process's temperature, isn't tested here. Each reactant and product is at its lowest found, in a cell of its own with the whole layer. But Si2H6* was sought by landing the free molecule, so a lower form may lie behind a barrier. A path may pass through such a form, and the values still count from the given one.", "the_layer_alone_in_rev-vdW-DF2": {"copies_by_their_bonds": {"Cl to 1 Si": 6}}, "search": "The learned potential PET-MAD began 18 scans and 40 guesses with the bonds half made, tried tops in 128 further arrangements of the spectators, and refined the lowest. DFT tried 3 of its lowest paths, and a lower one may exist. Moves between sites, of the spectators too, are taken to be faster than the step.", "known_errors": ["Against 15 barriers of small molecules on Ru, Rh, Ir and NiAl, derived from measurements (three are those of functionals that match molecular beams, one of them RPBE), the mean absolute error was 0.41 eV (46% of the mean size) in rev-vdW-DF2, 0.50 (55%) in r²SCAN+rVV10, 0.35 (39%) in optB88-vdW and 0.16 (18%) in RPBE. On average rev-vdW-DF2 put the 7 from the gas 0.56 eV (77%) too low, the 5 splittings on the surface 0.29 eV (31%) too low and the 3 recombinations 0.28 eV (22%) too high. In rev-vdW-DF2, 29 differences between them of over 0.2 eV (0.87 on average) were 58% off, and 86% had the right sign. So rev-vdW-DF2 missed our pass mark (0.2 eV and 25%, with differences under 50% off and 85% right in sign). RPBE met it. Trends between faces are barely tested. No measured case had a halogen, a precursor or a large ligand, or was on Mo or a silicide.", "That check is of clean faces. Among spectators only two values were checked, water's binding among O on Ru and CO's barrier to burning among O on Rh (with 0.44 of a layer, against the measured 0.5), and the mean absolute error was 0.18 eV (20% of the mean size) in rev-vdW-DF2, 0.33 (37%) in r²SCAN+rVV10, 0.18 (21%) in optB88-vdW and 0.27 (30%) in RPBE. These are too few for a pass.", "A lower arrangement may exist. A fragment that is no step's reactant has seldom had such a start.", "Of 161 random states and tops on covered faces, a search twice as long from another seed found one lower by over 0.1 eV for 29 (18%), by 1.12 eV at most, and only a higher one for 25. It found one for 1 of the 2 that had none.", "In 14 random cases with no spin in the narrower cells, VASP's r²SCAN+rVV10 gave the saddles' heights over their two ends within 0.008 eV of this program's on average (1.0% of their mean size), and 0.04 eV at worst."], "outcome": "On the lowest proposed path DFT couldn't converge this step's saddle, so the barrier is only an estimate, which may be too high or too low. The top is no stationary point: DFT relaxed it with its reacting coordinates held where PET-MAD's path was highest, and with springs on any other bond within the adsorbate that was about to part. ", "top_above_the_reactants_eV": {"clean": {"rev-vdW-DF2": 0.42, "r²SCAN+rVV10": 0.43, "optB88-vdW": 0.5, "RPBE": 0.47}}, "top_above_the_free_molecule_eV": {"clean": {"rev-vdW-DF2": 0.03, "r²SCAN+rVV10": 0.05, "optB88-vdW": 0.03, "RPBE": 0.68}}, "top_above_the_products_eV": {"clean": {"rev-vdW-DF2": 1.57, "r²SCAN+rVV10": 1.76, "optB88-vdW": 1.64, "RPBE": 1.64}}, "reaction_energy_eV": {"covered": {"rev-vdW-DF2": -0.37, "r²SCAN+rVV10": -0.51, "optB88-vdW": -0.32, "RPBE": 0.05, "range": "0.56 eV, 179% of their mean size (0.19 eV without RPBE)", "signs": "differ, but only by RPBE's"}, "clean": {"rev-vdW-DF2": -1.16, "r²SCAN+rVV10": -1.33, "optB88-vdW": -1.14, "RPBE": -1.17}}, "in_rev-vdW-DF2": {"apart": {"Si2H6*": "it lies clear of the slab", "H*": "H to 1 Mo and 1 Si", "SiH3SiH2*": "Si to 1 Si"}, "at_the_top": {"bonds_to_the_slab_Å": {"Si1–Mo(s)": [2.7], "Si1–Si(s)": [2.9], "H3–Mo(s)": [1.78], "H3–Si(s)": [1.85]}, "own_bonds_Å": {"Si1–H2": 1.5, "Si1–H4": 1.51, "Si1–Si5": 2.36, "Si5–H6": 1.5, "Si5–H7": 1.49, "Si5–H8": 1.49}, "bader_charge_e": -0.28, "bader_charges_e": {"Si1": 1.26, "H2": -0.62, "H3": -0.4, "H4": -0.64, "Si5": 2.03, "H6": -0.64, "H7": -0.63, "H8": -0.64}, "work_function_eV": {"the_layer_alone": 5.84, "with_it": 5.6}, "to_the_nearest_spectators_Å": ["H6–Cl(l) 2.93", "H8–Cl(l) 2.99", "Si5–Cl(l) 3.34"]}}, "notes": ["In RPBE the reactant lies above the free molecule at this structure, so barriers and rates from that state mean little there."], "doubts": ["The barrier to getting through the layer from the gas has no estimate here, and may be what limits this step."], "notes_on_the_results": {"doubts": ["SiH3SiH2*, with the layer, moves an atom of the slab by about 1.37 Å, so it doesn't simply lie on the face as that was cut.", "The top, with the layer, moves an atom of the slab by about 1.4 Å, so it doesn't simply lie on the face as that was cut."]}, "run_times": ["a search for a fragment's layers with the learned potential PET-MAD (102 atoms): 1,778 s on 16 vCPUs (AMD EPYC).", "anneals by molecular dynamics, and relaxations with a learned potential, and not DFT (90 atoms): 94 s on one shared H100.", "relaxations with a learned potential, and not DFT (90 atoms): 1 s on one shared H100.", "rev-vdW-DF2 relaxation of a slab in our DFT code, 5 runs (90 atoms): 42 to 86 s each on 16 vCPUs (AMD EPYC, Intel Xeon).", "rev-vdW-DF2 single point on a slab in our DFT code, with a search for lower electronic states, 4 runs (90 to 98 atoms): 28 to 475 s each on 16 vCPUs (AMD EPYC, Intel Xeon).", "a search for a fragment's poses with the learned potential PET-MAD (92 atoms): 175 s on 16 vCPUs (AMD EPYC).", "a search for a step's saddles with the learned potential PET-MAD, 2 runs (92 to 98 atoms): 1,143 to 1,995 s each on 16 vCPUs (AMD EPYC, Intel Xeon).", "a search for a fragment's poses among spectators with the learned potential PET-MAD (98 atoms): 368 s on 16 vCPUs (Intel Xeon).", "rev-vdW-DF2 search for a saddle and its ends in our DFT code, with the learned potential PET-MAD choosing the steps (98 atoms): 3,295 s on 16 vCPUs (AMD EPYC).", "r²SCAN+rVV10 single point on a slab in our DFT code, with a search for lower electronic states, 2 runs (90 to 98 atoms): 118 to 170 s each on 16 vCPUs (AMD EPYC).", "optB88-vdW single point on a slab in our DFT code, with a search for lower electronic states, 2 runs (90 to 98 atoms): 49 to 67 s each on 16 vCPUs (AMD EPYC, Intel Xeon).", "RPBE single point on a slab in our DFT code, with a search for lower electronic states, 2 runs (90 to 98 atoms): 55 to 65 s each on 16 vCPUs (Intel Xeon).", "rev-vdW-DF2 force constants of an adsorbate by finite differences in our DFT code, 2 runs (98 atoms): 394 to 1,154 s each on 16 vCPUs (Intel Xeon)."]}